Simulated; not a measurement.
{"formula": "CaMgO2", "space_group": "Pmmn", "property": "lattice thermal conductivity", "of": {"temperature_K": 300}, "method": {"name": "the phonons' Boltzmann equation with three-phonon, four-phonon and isotope scattering, and wave-like tunnelling between branches, on forces from r²SCAN", "program": "The DFT code, phono3py 4.13 and FourPhonon 1.3, with our own scripts for the force constants", "known_error": "In our test of r²SCAN near 300 K on 7 crystals with such strongly damped phonons, it was typically a factor of 1.4 from the measured value, and mostly too low."}, "notes": ["Ca and Mg are ordered here on sites with like surroundings, over which a real sample may mix them at random. The conductivity is the ordered model's. Scattering by disorder is left out, so the disordered alloy's may be several times lower, above all where it mixes unlike masses.", "The conductivity is a mean over directions, for the perfect lattice as it is at 0 K, whether or not that survives to this temperature.", "The force constants were fitted to the forces in 140 randomly displaced supercells, with Born charges found by perturbation theory with r²SCAN.", "The strongest bonds set the cubic forces' share, which says little of a loosely held atom.", "The carriers' medians are weighted by the heat that each mode carries, and that of the free path needn't be the product of the other two. These medians follow whichever modes still carry the heat, so more scattering can raise them.", "Branches are counted from the lowest at each wavevector.", "The phonons' mesh has 1,309 wavevectors, and a listed mode's share of the heat is that of all its equivalent wavevectors together. The modes nearest Γ also stand for the longer waves that the mesh misses, so their shares, and those of the lowest frequencies, depend on the mesh. The four-phonon rates are sampled at random, so the lifetime and share of a mode that is scattered mostly that way can be far off.", "Tunnelling between branches is in the conductivity, and is left out of the shares of the heat and of the medians.", "An element's sites are numbered in the order in which the structure lists them.", "Wavevectors q are in the reciprocal axes of the conventional cell.", "The remaining notes are on the crystal's structure and ground state.", "The gap in r²SCAN is typically 20 to 30% too narrow, by our tests."], "caution": "Some of these results are doubtful; see the notes after them.", "values": {"conductivity_W_per_m_K": 6.1, "conductivity_by_axis_W_per_m_K": {"a": 7.7, "b": 5.5, "c": 5.0}, "isotopically_pure_conductivity_W_per_m_K": 6.1, "conductivity_in_100_nm_grains_W_per_m_K": 4.4, "conductivity_by_axis_within_one_100_nm_grain_W_per_m_K": {"a": 5.6, "b": 3.9, "c": 3.8}, "frequency_below_which_heat_is_carried_in_100_nm_grains_cm-1": {"50%": 207, "90%": 407}, "percent_of_heat_by_the_lowest_three_branches_in_100_nm_grains": 42, "lattice_thermal_diffusivity_mm2_per_s": 2.1, "isochoric_heat_capacity_MJ_per_m3_K": 2.87, "heat_carriers": {"median_free_path_nm": 9.6, "median_speed_km_per_s": 4.7, "median_lifetime_ps": 2.4, "percent_of_heat_capacity_that_carries_half_the_heat": 1.0}, "frequency_below_which_heat_is_carried_cm-1": {"50%": 110, "90%": 371}, "percent_of_heat_by_frequency_cm-1": {"0 to 50": 18, "50 to 100": 30, "100 to 150": 7, "150 to 200": 7, "200 to 250": 11, "250 to 300": 10, "300 to 350": 6, "350 to 400": 3, "400 to 450": 3, "over 450": 4}, "percent_of_heat_by_branch": {"1": 10, "2": 32, "3": 16, "4": 3, "5": 3, "6": 4, "7 to 24": 32}, "modes_that_carry_the_most_heat": [{"branch": 2, "at": "q = (0, 1/11, 0)", "equivalent_wavevectors": 2, "frequency_cm-1": 35, "speed_km_per_s": 5.2, "lifetime_ps": 120, "percent_of_heat": 7.1}, {"branch": 2, "at": "q = (1/17, 0, 0)", "equivalent_wavevectors": 2, "frequency_cm-1": 33, "speed_km_per_s": 5.2, "lifetime_ps": 110, "percent_of_heat": 6.0}, {"branch": 2, "at": "q = (1/17, 0, 1/7)", "equivalent_wavevectors": 4, "frequency_cm-1": 53, "speed_km_per_s": 5.4, "lifetime_ps": 33, "percent_of_heat": 3.8}, {"branch": 2, "at": "q = (1/17, 1/11, 1/7)", "equivalent_wavevectors": 8, "frequency_cm-1": 63, "speed_km_per_s": 5.3, "lifetime_ps": 19, "percent_of_heat": 3.7}, {"branch": 3, "at": "q = (1/17, 0, 0)", "equivalent_wavevectors": 2, "frequency_cm-1": 55, "speed_km_per_s": 8.8, "lifetime_ps": 22, "percent_of_heat": 3.5}, {"branch": 3, "at": "q = (0, 0, 1/7)", "equivalent_wavevectors": 2, "frequency_cm-1": 67, "speed_km_per_s": 8.9, "lifetime_ps": 17, "percent_of_heat": 3.4}, {"branch": 1, "at": "q = (1/17, 0, 1/7)", "equivalent_wavevectors": 4, "frequency_cm-1": 50, "speed_km_per_s": 5.0, "lifetime_ps": 16, "percent_of_heat": 1.6}, {"branch": 2, "at": "q = (0, 0, 1/7)", "equivalent_wavevectors": 2, "frequency_cm-1": 39, "speed_km_per_s": 5.1, "lifetime_ps": 21, "percent_of_heat": 1.4}], "heat_capacity_weighted_anharmonic_linewidth_percent_of_frequency": 5.7, "that_linewidth_without_four_phonon_scattering_percent": 2.4, "cubic_forces_at_classical_thermal_displacements_percent_of_harmonic": 13, "four_phonon_percent_of_heat_carrying_phonons_scattering": 23, "tunnelling_percent_of_conductivity": 9}, "structure": {"origin_choice": 2, "cell": {"a": 3.148, "b": 4.598, "c": 6.398}, "sites": [["Ca", "2a", 0.25, 0.25, 0.1347], ["Mg", "2a", 0.25, 0.25, 0.6162], ["O", "2b", 0.25, 0.75, 0.147], ["O", "2b", 0.25, 0.75, 0.6022]], "relaxed_in": "r²SCAN", "starting_structure": "a calculated one from the Open Quantum Materials Database"}, "ground_state": {"method": "r²SCAN", "program": "dft", "energy_above_hull_meV_per_atom": 95, "magnetic_order": "none"}, "notes_on_the_results": {"notes": ["The conductivity would be 50% higher without four-phonon scattering, and 1% lower in the relaxation-time approximation. The rise without four-phonon scattering is more than those collisions' share suggests, partly since it rests on modes with little other scattering, which are sampled coarsely.", "Our own correction for the longest sound waves, which phono3py's mesh samples poorly, gives 13% of the conductivity.", "The grains' walls are taken to scatter every phonon. The conductivity in grains includes 0.56 W/(m K) of tunnelling, which was calculated again with the walls' scattering added to the modes' widths. The values by axis within one grain include tunnelling.", "Tunnelling isn't calculated again for the mean values without four-phonon scattering and with one isotope of each element, but is held at 0.56 W/(m K).", "By the fitted force constants, the lowest optical mode at Γ is 102 cm⁻¹, moving the atoms mostly along b, with 59% of its kinetic energy on O (59% on O2) and 41% on Mg; and the lowest mode of the waves that double the cell, at q = (0, 0, 1/2), is 102 cm⁻¹, moving the atoms mostly along b, with 51% of its kinetic energy on O (51% on O2) and 48% on Mg. A mode can be low because its atoms are heavy, so these shares needn't show which atom is held most loosely.", "At 300 K its phonons are strongly damped. Heat then also shifts their frequencies, which is left out, and can change the value by a third or more.", "A separate calculation of its harmonic spectrum, by frozen waves, found no imaginary mode at its own wavevectors."]}, "run_times": {"this_property": ["Drawing of randomly displaced supercells: 1 s on 4 vCPUs (AMD EPYC).", "r²SCAN single point, 142 runs: from 7 s (24 atoms, 8 k-points) to 26 s (40 atoms, 12 k-points) on 4 vCPUs (AMD EPYC), summing to 36 min.", "r²SCAN single point, 2 runs (40 atoms, 18 k-points): 8 to 10 s each on 16 vCPUs (AMD EPYC).", "r²SCAN DFPT permittivity and Born charges with their ground state (8 atoms, 96 k-points, further k-points of its own for the field's response): 12 s on 4 vCPUs (AMD EPYC).", "phono3py and FourPhonon, phonon Boltzmann transport with three-phonon scattering and randomly sampled four-phonon processes, after a fit of force constants to given forces (8 atoms, 1,309 three-phonon q-points): 3.2 min on 16 vCPUs (AMD EPYC).", "Together these used 3.3 vCPU-hours."]}}